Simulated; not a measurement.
{"formula": "NH4LiSO4", "space_group": "Pna2_1", "property": "lattice thermal conductivity", "of": {"temperature_K": 300}, "method": {"name": "harmonic phonons by finite displacements in r²SCAN", "program": "Our DFT code for the forces and phonopy 4.13 for the interpolation, with our own scripts for the force constants and sums", "known_error": "In our tests of r²SCAN, 11 of 136 crystals with a measured structure had an imaginary mode, and in 7 crystals whose lowest mode was at 20i to 73i cm⁻¹, VASP's lay within 9 cm⁻¹ of it."}, "notes": ["Wavevectors q are in the reciprocal axes of the conventional cell.", "The remaining notes are on the crystal's structure and ground state.", "The gap in r²SCAN is typically 20 to 30% too narrow, by our tests."], "caution": "Some of these results are doubtful; see the notes after them.", "structure": {"cell": {"a": 8.744, "b": 9.087, "c": 5.27}, "sites": [["Li", "4a", 0.1827, 0.0876, 0], ["N", "4a", 0.0037, 0.279, 0.4853], ["H", "4a", 0.0089, 0.8229, 0.9063], ["H", "4a", 0.0305, 0.2682, 0.6732], ["H", "4a", 0.093, 0.333, 0.3957], ["H", "4a", 0.0961, 0.6615, 0.9604], ["S", "4a", 0.203, 0.919, 0.4974], ["O", "4a", 0.035, 0.9091, 0.4973], ["O", "4a", 0.2303, 0.2825, 0.8949], ["O", "4a", 0.2422, 0.4426, 0.2619], ["O", "4a", 0.2479, 0.5461, 0.8393]], "relaxed_in": "r²SCAN", "starting_structure": "a calculated one from the Materials Project"}, "values": {"conductivity_W_per_m_K": null}, "ground_state": {"method": "r²SCAN", "program": "our DFT code", "energy_above_hull_meV_per_atom": 0, "magnetic_order": "none"}, "notes_on_the_results": {"notes": ["No conductivity was calculated, since the Boltzmann equation needs every phonon to be real.", "There are imaginary modes at 4 of the 8 wavevectors that were calculated. The lowest calculated mode is 62i cm⁻¹ at q = (0, 1/2, 1/2). It has 71% of its kinetic energy on O and 16% on H. H moves furthest. So the crystal would distort at 0 K, unless zero-point motion prevents it. Heat can make such a structure stable, which harmonic phonons can't show."]}, "run_times": {"this_property": ["Our DFT code, r²SCAN single point (44 atoms, 32 k-points): 21 s on 4 vCPUs (AMD EPYC).", "Our DFT code, r²SCAN single point, 297 runs: from 8 s (44 atoms, 32 k-points) to 25 s (88 atoms, 16 k-points) on 16 vCPUs (AMD EPYC), summing to 77 min.", "Our DFT code, r²SCAN DFPT permittivity and Born charges with their ground state (44 atoms, 24 k-points, further k-points of its own for the field's response): 25 s on 16 vCPUs (AMD EPYC).", "phonopy, phonon spectrum and thermal properties from given force constants (44 atoms): 14 s on 4 vCPUs (AMD EPYC).", "phonopy, phonon density of states from given force constants (44 atoms): 4 s on 4 vCPUs (AMD EPYC).", "Together these used 21 vCPU-hours."]}}